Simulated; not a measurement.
{"formula": "Mg4Pd2PtAu", "space_group": "R-3m", "property": "orbital make-up of the electronic states", "method": {"name": "r²SCAN, with Löwdin's projections of the states", "program": "our DFT code", "known_error": "In our tests on 61 crystals, our DFT code and VASP agreed within 0.05 eV on a centre and 1 point on a share nine times in ten, but another choice of orbitals often changes a share by 10 to 60% of itself, and typically moves a centre by 0.1 eV, or by 0.3 for an early metal's d and 0.7 for a metal's p."}, "notes": ["Our DFT code projects the states on free atoms' orbitals, made orthogonal by Löwdin's method, and our own script averages over energy, so counts and shares are approximate.", "A shell's centre is the mean energy of the middle 80% of its filled states, over all its element's atoms, and its marks are the means around their 10% and 90% points. Its count includes its share of the bonds, so a formally empty shell has one too.", "Energies are from the Fermi level, and states are counted down to −12 eV. A shell may have gaps between its marks, so its centre is a mean and needn't be a level. Weight in a distant band can pull a mark far out, and the centre too.", "Densities of states are of both spins, and are converged to about 5%, except beside narrow peaks and in dips. Those at the Fermi level are averaged over about 0.1 eV, so beside a steep edge they take in its tail.", "These states are calculated without spin–orbit coupling, which would split Au 5d and Pt 5d."], "caution": "Some of these results are doubtful; see the notes after them.", "structure": {"cell": {"a": 4.496, "c": 22.024}, "sites": [["Mg", "6c", 0, 0, 0.1229], ["Mg", "6c", 0, 0, 0.3729], ["Pd", "6c", 0, 0, 0.2497], ["Pt", "3a", 0, 0, 0], ["Au", "3b", 0, 0, 0.5]], "relaxed_in": "r²SCAN", "starting_structure": "a calculated one from the Alexandria database"}, "values": {"filled_shells": {"Pd 4d": {"electrons_per_atom": 9.7, "centre_eV": -3.06, "lower_mark_eV": -4.6, "upper_mark_eV": -2.0}, "Pt 5d": {"electrons_per_atom": 9.5, "centre_eV": -3.25, "lower_mark_eV": -4.4, "upper_mark_eV": -2.0}, "Au 5d": {"electrons_per_atom": 9.8, "centre_eV": -5.28, "lower_mark_eV": -5.8, "upper_mark_eV": -3.8}}, "states_at_the_fermi_level_per_eV_per_atom": 0.31, "mean_states_per_eV_per_atom_in_ranges_from_the_fermi_level": {"−1.5 to 0 eV": 0.28, "−0.3 to 0 eV": 0.35, "0 to 0.3 eV": 0.32, "0 to 1.5 eV": 0.28}, "shares_at_the_fermi_level_percent": {"Pd 4d": 14, "Pt 5d": 9, "Au 5d": 3, "the rest": 75}, "states_at_the_fermi_level_per_eV_per_atom_of_its_element": {"Pd 4d": 0.18, "Pt 5d": 0.21, "Au 5d": 0.063}}, "ground_state": {"method": "r²SCAN", "program": "our DFT code", "energy_above_hull_meV_per_atom": 9, "magnetic_order": "none"}, "notes_on_the_results": {"notes": ["Within 1.5 eV of the Fermi level the density of states, per eV and atom and averaged over about 0.1 eV, is highest (0.39) at −0.60 eV. Within 1.5 eV of the Fermi level it is lowest (0.20) at −0.90 eV.", "The rest of the states lies in shells that aren't named, such as most elements' outer s, or in no orbital, as between the atoms. At the Fermi level it is so large that the named shells are a poor description. Most metals' empty p shells aren't projected on, so their neighbours' counts and shares take in part of that weight."]}, "run_times": {"this_property": ["Our DFT code, r²SCAN single point with density of states (8 atoms, 9×9×9 k-mesh, 17×17×17 k-mesh for the density of states): 24 s on 16 vCPUs (AMD EPYC)."]}}